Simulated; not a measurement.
{"formula": "CsKNa2Li12Si4O16", "space_group": "I4/m", "property": "lattice thermal conductivity", "of": {"temperature_K": 600}, "method": {"name": "the phonons' Boltzmann equation with three-phonon, four-phonon and isotope scattering, and wave-like tunnelling between branches, on forces from r²SCAN", "program": "The DFT code, phono3py 4.13 and FourPhonon 1.3, with our own scripts for the force constants", "known_error": "In our tests near 300 K, some in PBEsol, crystals that were too anharmonic for this method or had imaginary modes came out at 0.3 to 4 times the measured value."}, "notes": ["The crystal is taken as perfectly ordered, and any mixing of its elements on one kind of site, as in a solid solution, would usually lower the conductivity, and greatly if their masses differ widely.", "An element's sites are numbered in the order in which the structure lists them.", "Wavevectors q are in the reciprocal axes of the conventional cell.", "The remaining notes are on the crystal's structure and ground state.", "The gap in r²SCAN is typically 20 to 30% too narrow, by our tests."], "caution": "Some of these results are doubtful; see the notes after them.", "structure": {"cell": {"a": 10.995, "c": 6.363}, "sites": [["Cs", "2a", 0, 0, 0], ["K", "2b", 0, 0, 0.5], ["Na", "4d", 0, 0.5, 0.25], ["Li", "8h", 0.0747, 0.289, 0], ["Li", "16i", 0.1135, 0.7572, 0.2585], ["Si", "8h", 0.2142, 0.5789, 0], ["O", "8h", 0.0979, 0.6716, 0], ["O", "8h", 0.1626, 0.4383, 0], ["O", "16i", 0.0956, 0.2058, 0.2846]], "relaxed_in": "r²SCAN", "starting_structure": "a calculated one from the Materials Project"}, "values": {"conductivity_W_per_m_K": null}, "ground_state": {"method": "r²SCAN", "program": "dft", "energy_above_hull_meV_per_atom": 0, "magnetic_order": "none"}, "notes_on_the_results": {"notes": ["The conductivity isn't settled, since at 600 K the calculated widths of its phonons are on average 36.2% of their frequencies, counting none as over 100%, and we trust this perturbation theory only up to 8%. Without four-phonon scattering, whose calculated rates are unsure once they are so high, the mean width would be 23.3%. The fitted force constants give no imaginary phonon.", "The solution itself came to 1.07 W/(m K), as a mean over directions. That and the figures below may be far off, and count as no values. In our tests, crystals that were too anharmonic mostly came out at 0.4 to 0.9 times their measured conductivities, but CuI at 4 times. The force constants were fitted to the forces in 40 randomly displaced supercells, with Born charges found by perturbation theory with r²SCAN.", "By direction, the solution came to 1.07 W/(m K) in the plane of a and b, and 1.05 along c.", "The heat capacity is 3.49 MJ/(m³ K). In displacements as large as classical thermal motion's, the cubic forces are 23% of the harmonic ones. The strongest bonds set that figure, which says little of a loosely held atom. Over all the modes, most of which carry little heat, the phonons' widths are on average 36.2% of their frequencies, and would be 23.3% without four-phonon scattering. Four-phonon collisions make 46% of the scattering of those that carry the heat.", "Half of the heat is carried by phonons below 237 cm⁻¹, and nine tenths below 886, in a spectrum that reaches 1005 and whose widest gap runs from 633 to 832. Half is carried by free paths of over 0.16 nm, in modes that hold 5.7% of the heat capacity. Half is carried by phonons that are faster than 1.4 km/s, and half by those that live longer than 0.13 ps. These medians follow whichever modes still carry the heat, so more scattering can raise them.", "By frequency, in steps of 100 cm⁻¹ from zero, the shares of the heat are 34, 11, 9, 8, 13, 12, 2, 0, 2 and 8%. By branch, counted from the lowest at each wavevector, the first 6 carry 12, 14, 4, 0, 1 and 2%, and the other 102 together 67%.", "These are the 8 modes with the largest shares of the heat on this mesh of 126 wavevectors, each with its number of equivalent wavevectors, its frequency, speed and lifetime, and their joint share: branch 2 at q = (1/3, 0, 0), ×4, 39 cm⁻¹, 3.5 km/s, 0.95 ps, 8.9%; branch 1 at q = (1/3, 0, 0), ×4, 38 cm⁻¹, 3.4 km/s, 0.60 ps, 5.5%; branch 1 at q = (0, 0, 1/7), ×2, 30 cm⁻¹, 3.8 km/s, 0.89 ps, 3.3%; branch 2 at q = (0, 0, 1/7), ×2, 30 cm⁻¹, 3.8 km/s, 0.89 ps, 3.3%; branch 1 at q = (1/3, 0, 1/7), ×8, 44 cm⁻¹, 3.0 km/s, 0.27 ps, 2.9%; branch 3 at q = (0, 0, 1/7), ×2, 51 cm⁻¹, 6.4 km/s, 0.25 ps, 2.5%; branch 9 at q = (1/3, 1/3, 1/7), ×8, 109 cm⁻¹, 2.7 km/s, 0.11 ps, 0.9%; branch 2 at q = (1/3, 0, 1/7), ×8, 47 cm⁻¹, 2.9 km/s, 0.07 ps, 0.8%. The modes nearest Γ also stand for the longer waves that the mesh misses, so their shares, and those of the lowest frequencies, depend on the mesh. The four-phonon rates are sampled at random, so the lifetime and share of a mode that is scattered mostly that way can be far off.", "It would be 17% higher without four-phonon scattering, the same with one isotope of each element, and the same by relaxation times. Tunnelling between modes gives 91% of it, or 0.97 W/(m K), which is left out of the shares of the heat above. In grains of 100 nm, whose walls scatter every phonon, it is 1.06 W/(m K), or 99% as much. That includes 0.97 W/(m K) of tunnelling, which was calculated again with the walls' scattering added to the modes' widths. Of the heat in those grains, tunnelling aside, half is carried below 242 cm⁻¹ and nine tenths below 888, and the lowest three branches carry 30%. Tunnelling isn't calculated again for the mean values without four-phonon scattering and with one isotope of each element, but is held at 0.97 W/(m K).", "By the fitted force constants, the lowest optical mode at Γ is 59 cm⁻¹, moving the atoms mostly perpendicular to c, with 55% of its kinetic energy on Li (54% on Li2) and 44% on O (37% on O3); and the lowest mode of the waves that double the cell, at q = (1/2, 1/2, 0), is 31 cm⁻¹, moving the atoms mostly perpendicular to c, with 43% of its kinetic energy on Cs, 35% on O (22% on O3) and 16% on Li (16% on Li2). Under 40 cm⁻¹ the fit can be off by tens of cm⁻¹, and can hide a weak instability. A mode can be low because its atoms are heavy, so these shares needn't show which atom is held most loosely.", "At 600 K its phonons are strongly damped. Heat then also shifts their frequencies, which is left out, and can change the value by a third or more.", "A separate calculation of its harmonic spectrum, by frozen waves, found no imaginary mode at its own wavevectors."]}, "run_times": {"this_property": ["Drawing of randomly displaced supercells: 4 s on 4 vCPUs (AMD EPYC).", "r²SCAN single point, 44 runs: from 9 s (108 atoms, 4 k-points) to 29 s (144 atoms, 2×2×2 k-mesh) on 16 vCPUs (AMD EPYC), summing to 11 min.", "r²SCAN DFPT permittivity and Born charges with their ground state (36 atoms, 32 k-points, further k-points of its own for the field's response): 13 s on 16 vCPUs (AMD EPYC).", "phono3py and FourPhonon, phonon Boltzmann transport with three-phonon scattering and randomly sampled four-phonon processes, after a fit of force constants to given forces (36 atoms, 126 three-phonon q-points): 5.0 min on 16 vCPUs (AMD EPYC).", "Together these used 4.2 vCPU-hours."]}}